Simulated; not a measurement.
{"formula": "Ce2GeBr2", "space_group": "R-3m", "property": "a calculation that gave no result", "of": {"calculation": "the peeling of one layer"}, "method": {"name": "the peeling of one layer, for the crystal as relaxed in r²SCAN+rVV10", "program": "The DFT code for the ground state"}, "notes": ["The remaining notes are on the crystal's structure and ground state.", "r²SCAN leaves the 4f electron of trivalent Ce at the Fermi level, which can make an insulator a metal. A partly filled 4f shell has several states in r²SCAN, and a calculation can end in one that is up to 0.1 eV per atom above the lowest.", "Beside the open 4f shell of trivalent Ce, Eu or Yb, the gap in r²SCAN+rVV10 usually opens at the 4f levels, and was 4 to 8 times too narrow in our tests on five oxides.", "r²SCAN+rVV10 can choose the wrong magnetic order, or give one to a crystal that really has none."], "caution": "Some of these results are doubtful; see the notes after them.", "structure": {"cell": {"a": 4.337, "c": 29.733}, "sites": [["Ce", "6c", 0, 0, 0.3901], ["Ge", "3a", 0, 0, 0], ["Br", "6c", 0, 0, 0.2174]], "relaxed_in": "r²SCAN+rVV10", "starting_structure": "a calculated one from the Open Quantum Materials Database"}, "notes_on_the_results": {"notes": ["Those differ slightly, which adds to the error of any difference between the runs, and can by itself fail a check.", "One of the crystal's layers was to be taken out into vacuum, but on the k-points that this needs, the crystal's electrons seem to have settled in another state than in its relaxation.", "The remaining notes are on the crystal's structure and ground state.", "The crystal lies 10 meV per atom above another structure of this formula, one built by analogy with a form of Gd₂GeBr₂, in space group P-3m1.", "The magnetic order is undecided, since no other order was obtained on this structure."]}, "run_times": {"this_calculation": ["r²SCAN+rVV10 single point (10 atoms, 112 k-points, spin-polarised): 29 s on 16 vCPUs (Intel Xeon).", "r²SCAN+rVV10 single point (10 atoms, 112 k-points, spin-polarised): 7.9 min on 16 vCPUs (Intel Xeon).", "Together these used 2.2 vCPU-hours."], "relaxation_and_ground_state": ["The learned potential PET-MAD, first guess at the structure, which DFT may not use (5 atoms): 16 s on 4 vCPUs (Intel Xeon).", "r²SCAN+rVV10 single point, 9 runs (spin-polarised): from 42 s (5 atoms, 242 k-points, light settings) to 2.9 min (5 atoms, 240 k-points) on 4 vCPUs (Intel Xeon), summing to 16 min.", "r²SCAN+rVV10 single point, 7 runs (10 atoms, spin-polarised, light settings): from 41 s (121 k-points) to 2.9 min (128 k-points) on 16 vCPUs (Intel Xeon), summing to 12 min.", "r²SCAN+rVV10 relaxation, 8 runs (spin-polarised): from 1.7 min (10 atoms, 60 k-points, 2 steps) to 16 min (10 atoms, 288 k-points, 6 steps) on 16 vCPUs, summing to 56 min.", "r²SCAN+rVV10 single point (5 atoms, 256 k-points, light settings): 8 s on 4 vCPUs (Intel Xeon).", "r²SCAN+rVV10 relaxation, with its SCF unconverged, 2 runs (10 atoms, 60 k-points, spin-polarised): 2.7 to 2.8 min each on 16 vCPUs (Intel Xeon).", "r²SCAN+rVV10 single point with band energies, 3 runs (5 atoms, 240 k-points, spin-polarised): from 70 s (bands at 37 k-points) to 76 s (bands at 219 k-points) on 16 vCPUs (Intel Xeon), summing to 3.6 min.", "Together these used 22 vCPU-hours."]}}